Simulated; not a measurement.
{"material": "amorphous Si₇₅Zr₂₅ oxynitride with 56% N", "family": "silicate glasses and oxynitrides", "design": {"base": "Si", "second": "Zr", "second_percent": 25, "third": null, "third_percent": 0, "fourth": null, "fourth_percent": 0, "nitrogen": 56}, "nominal_atomic_percent": {"N": 34.15, "O": 26.83, "Si": 29.27, "Zr": 9.76}, "method": "One cell of this glass, which learned potentials quenched from the melt and DFT then relaxed. One cell's values scatter about the glass's. Springs kept the hot anions from pairing. So fast a quench leaves more disorder than a real glass has, and the composition may really crystallise or unmix. VASP then calculated the cells in r²SCAN+rVV10 at one k-point, without spin. A cell counts as relaxed if no force is over 0.15 eV/Å. A learned potential proposes how the ions follow a strain or a field, and directions in which it slides are pinned. That can leave one cell's modulus a fifth too high. The moduli are Voigt's averages, an upper bound. Neighbours are counted within 1.32 times the cation's usual distance to its three nearest anions, and their means are over the cations. The mean bond length averages each kind of bond's median. The formation energy is from the elements' crystals and molecules, whose runs had their own cutoff and k-meshes, with no correction. The electrons' responses are plain r²SCAN's. The spectrum is of independent electrons on a finer mesh, with the empty bands raised by HSE06's shift. Tauc's line is fitted where α is 30,000 to 200,000 per cm, and no gap is given where it ends well below the cells' lowest transitions. The index is at 633 nm, from ε∞ in a finite field, with that spectrum's dispersion.", "check_against_measurements": {"summary": "Against measurements on dense films and bulk glasses of oxides and oxynitrides, this method's mean error, and its root-mean-square error in a change, were: density 1% low and 5% (45 cases); Young's modulus 18% low and 21% (29 cases); index 1% high and 3% (34 cases); dielectric constant κ 3% low and 37% (76 cases); Tauc gap 13% low and 23% (31 cases, and 1 with no value). Over amorphous materials of all sorts, they were 1% high and 2% for 50 bond lengths, and 1% high and 13% for 53 coordination numbers. No formation energy or thermal conductivity was compared.", "properties": {"density": {"bar": "met", "least_change_taken_as_resolved": "12%"}, "Young's modulus": {"bar": "missed, with an error in a change of 21% (23% among films), against a bar of 11% and 64% for predicting no change", "least_change_taken_as_resolved": "26%"}, "refractive index": {"bar": "missed, with an error in a change of 4.1% among films, against a bar of 3.5% and 19% for predicting no change", "least_change_taken_as_resolved": "7%"}, "dielectric constant κ": {"bar": "missed, with an error in a change of 37% (45% among films), against a bar of 15% and 90% for predicting no change", "least_change_taken_as_resolved": "45%"}, "Tauc gap": {"bar": "missed, with an error in a change of 23%, against a bar of 9% and 39% for predicting no change", "least_change_taken_as_resolved": "26%"}, "mean bond length": {"bar": "missed, with an error in a change of 2.7% among films, against a bar of 2% and 22% for predicting no change", "least_change_taken_as_resolved": "4%"}, "mean coordination number": {"bar": "missed, with an error in a change of 13% (15% among films), against a bar of 10% and 69% for predicting no change", "least_change_taken_as_resolved": "17%"}}}, "atoms_in_the_cell": {"N": 34, "O": 27, "Si": 29, "Zr": 10}, "density_g_per_cm3": 3.606, "youngs_modulus_gpa": 156.618, "mean_coordination": 4.487, "mean_bond_length_angstrom": 1.858, "formation_energy_ev_per_atom": -2.034, "static_dielectric_constant": 10.06, "refractive_index": 2.022, "tauc_gap_ev": 3.913, "bulk_modulus_gpa": 112.705, "shear_modulus_gpa": 61.738, "electronic_dielectric_constant": 3.941, "hse06_gap_between_levels_at_gamma_ev": 3.787, "failures": [], "structure_from_the_learned_potential": {"cubic_cell_side_angstrom": 10.683, "positions_angstrom": {"N": [[5.358, 6.732, 1.634], [7.395, 4.804, 5.127], [3.713, 8.064, 5.897], [6.877, 5.175, 0.065], [10.177, 10.401, 3.676], [9.255, 2.02, 7.626], [0.993, 8.153, 5.409], [4.636, 9.381, 0.468], [7.545, 2.765, 9.734], [3.234, 0.85, 1.812], [6.13, 0.989, 1.011], [2.93, 0.44, 9.719], [0.493, 3.339, 3.148], [5.266, 10.381, 5.812], [1.418, 2.166, 8.254], [10.388, 3.77, 6.246], [4.744, 9.302, 8.299], [2.5, 10.367, 7.021], [4.074, 6.055, 9.994], [8.476, 2.111, 4.714], [0.135, 3.965, 9.384], [8.456, 5.061, 8.272], [6.367, 8.068, 4.157], [1.512, 6.5, 0.8], [7.528, 10.336, 3.806], [2.243, 4.458, 4.813], [1.821, 2.766, 0.505], [3.334, 1.939, 4.252], [4.864, 10.273, 3.163], [4.572, 5.642, 4.86], [4.067, 1.871, 7.237], [0.509, 0.727, 1.077], [8.956, 7.646, 5.243], [2.515, 7.141, 3.434]], "O": [[7.037, 8.85, 1.407], [9.744, 9.832, 6.787], [1.558, 6.267, 8.861], [3.722, 5.38, 7.207], [5.718, 4.389, 8.504], [2.483, 9.929, 4.279], [4.915, 3.843, 0.828], [3.179, 3.787, 9.113], [9.42, 9.385, 1.457], [8.308, 0.21, 9.518], [0.279, 1.458, 5.558], [9.269, 6.528, 0.187], [7.491, 8.711, 7.53], [9.723, 7.253, 7.648], [2.605, 8.393, 9.77], [5.875, 2.51, 5.524], [10.523, 7.407, 2.995], [1.374, 9.074, 1.944], [6.542, 3.37, 3.101], [8.794, 4.096, 1.365], [6.379, 7.843, 9.82], [5.707, 6.969, 7.277], [6.777, 1.129, 7.595], [8.724, 1.453, 2.047], [3.487, 4.815, 2.549], [10.497, 5.632, 4.748], [8.009, 6.396, 2.456]], "Si": [[9.604, 2.211, 5.963], [3.146, 5.626, 3.896], [1.339, 7.442, 2.126], [4.21, 4.94, 8.719], [10.62, 3.007, 7.96], [8.945, 8.446, 6.829], [4.464, 6.576, 6.302], [5.773, 8.102, 0.682], [5.167, 5.452, 0.533], [2.715, 1.056, 8.035], [2.104, 1.016, 0.494], [4.004, 9.552, 6.752], [5.537, 1.22, 6.6], [6.004, 9.75, 4.315], [2.505, 8.276, 4.701], [8.769, 0.76, 3.636], [2.442, 6.804, 10.126], [7.231, 4.372, 9.196], [4.831, 0.053, 1.51], [0.584, 4.167, 4.699], [1.73, 3.308, 9.574], [0.105, 10.095, 2.071], [3.72, 9.548, 9.716], [8.263, 5.626, 1.033], [7.953, 1.538, 8.637], [3.434, 0.406, 3.542], [6.118, 8.235, 8.265], [10.522, 7.265, 4.645], [7.122, 3.234, 4.601]], "Zr": [[7.89, 10.609, 0.707], [0.719, 10.236, 5.782], [2.599, 3.07, 2.606], [10.394, 2.766, 1.36], [6.254, 6.209, 3.609], [3.813, 3.316, 5.719], [6.727, 2.967, 1.08], [10.278, 6.053, 9.25], [8.385, 8.494, 3.18], [8.824, 5.494, 6.323]]}}, "structure_relaxed_by_dft": {"cubic_cell_side_angstrom": 10.666, "positions_angstrom": {"N": [[5.353, 6.714, 1.639], [7.387, 4.801, 5.126], [3.705, 8.046, 5.891], [6.865, 5.146, 0.092], [10.166, 10.392, 3.65], [9.231, 2.024, 7.61], [0.994, 8.157, 5.404], [4.613, 9.351, 0.472], [7.564, 2.742, 9.737], [3.235, 0.849, 1.802], [6.132, 0.966, 0.977], [2.925, 0.437, 9.697], [0.498, 3.328, 3.13], [5.246, 10.377, 5.801], [1.41, 2.168, 8.246], [10.366, 3.769, 6.235], [4.736, 9.285, 8.287], [2.497, 10.36, 7.004], [4.068, 6.036, 9.98], [8.454, 2.111, 4.696], [0.123, 3.96, 9.387], [8.447, 5.073, 8.282], [6.349, 8.054, 4.16], [1.484, 6.497, 0.778], [7.526, 10.312, 3.82], [2.234, 4.457, 4.797], [1.812, 2.757, 0.508], [3.31, 1.946, 4.24], [4.876, 10.278, 3.158], [4.558, 5.627, 4.858], [4.054, 1.882, 7.225], [0.494, 0.721, 1.043], [8.948, 7.645, 5.238], [2.512, 7.137, 3.417]], "O": [[7.017, 8.848, 1.419], [9.732, 9.842, 6.77], [1.57, 6.225, 8.825], [3.722, 5.349, 7.198], [5.726, 4.364, 8.506], [2.486, 9.914, 4.267], [4.889, 3.816, 0.843], [3.188, 3.76, 9.12], [9.409, 9.345, 1.442], [8.312, 0.172, 9.474], [0.285, 1.479, 5.526], [9.261, 6.508, 0.206], [7.476, 8.702, 7.505], [9.71, 7.26, 7.644], [2.584, 8.374, 9.73], [5.857, 2.517, 5.519], [10.506, 7.407, 2.989], [1.378, 9.068, 1.922], [6.501, 3.362, 3.102], [8.772, 4.082, 1.393], [6.379, 7.83, 9.811], [5.697, 6.948, 7.278], [6.754, 1.137, 7.594], [8.706, 1.441, 2.032], [3.471, 4.83, 2.527], [10.487, 5.627, 4.739], [8.001, 6.383, 2.475]], "Si": [[9.579, 2.21, 5.948], [3.138, 5.624, 3.89], [1.336, 7.439, 2.113], [4.215, 4.914, 8.71], [10.593, 3.008, 7.957], [8.936, 8.447, 6.813], [4.456, 6.559, 6.297], [5.761, 8.085, 0.687], [5.146, 5.433, 0.549], [2.711, 1.061, 8.025], [2.094, 1.008, 0.486], [3.994, 9.539, 6.74], [5.519, 1.226, 6.596], [5.999, 9.739, 4.317], [2.503, 8.264, 4.69], [8.757, 0.759, 3.622], [2.438, 6.784, 10.095], [7.237, 4.347, 9.205], [4.825, 0.05, 1.497], [0.579, 4.155, 4.678], [1.723, 3.308, 9.564], [0.103, 10.084, 2.049], [3.707, 9.527, 9.697], [8.25, 5.611, 1.051], [7.948, 1.523, 8.626], [3.44, 0.409, 3.536], [6.112, 8.221, 8.255], [10.51, 7.259, 4.644], [7.105, 3.234, 4.595]], "Zr": [[7.891, 10.575, 0.682], [0.729, 10.242, 5.767], [2.616, 3.074, 2.572], [10.371, 2.774, 1.34], [6.233, 6.2, 3.606], [3.798, 3.316, 5.709], [6.696, 2.945, 1.091], [10.27, 6.061, 9.249], [8.386, 8.474, 3.172], [8.807, 5.49, 6.328]]}}, "run_times": ["melt and quench on the learned potential PET-MAD-S 1.6 (with VASP's single points, to correct its pressure), 6 runs (97 to 100 atoms): 6,926 to 7,332 s each on 4 vCPUs (AMD EPYC).", "r²SCAN+rVV10 relaxation in VASP, 6 runs (97 to 100 atoms): 286 to 641 s each on 16 vCPUs (AMD EPYC, Intel Xeon).", "r²SCAN response to a field in VASP, 4 runs (100 atoms): 1,578 to 2,002 s each on 16 vCPUs (AMD EPYC).", "r²SCAN+rVV10 force constants in VASP, 4 runs (100 atoms): 482 to 658 s each on 16 vCPUs (AMD EPYC).", "r²SCAN+rVV10 elastic constants in VASP, 6 runs (97 to 100 atoms): 551 to 1,162 s each on 16 vCPUs (AMD EPYC, Intel Xeon).", "HSE06 levels in VASP, 4 runs (100 atoms): 131 to 230 s each on 16 vCPUs (AMD EPYC, Intel Xeon).", "r²SCAN optical spectrum in VASP, 4 runs (100 atoms): 516 to 805 s each on 16 vCPUs (AMD EPYC, Intel Xeon)."]}